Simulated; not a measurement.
{"formula": "PdPt", "space_group": "I4_1/amd", "property": "relaxed structure and formation energy", "method": {"name": "r²SCAN", "program": "dft", "known_error": "On alloys and other crystals with few anions or none in our tests, it missed measured formation enthalpies by 0.05 eV per atom and volumes by 1.5% on average. Its competing phases and elements may have used any of our builds. Put on one zero, their energies agreed within 0.13 meV per atom in nine of ten, but about one magnetic run in fifty ended in another state."}, "notes": ["A learned potential took the relaxation's first steps, and DFT finished it. No distortion of lower symmetry was looked for, except any that an order of spins or orbitals brings, so the crystal may be unstable against one.", "The values with spin–orbit coupling rest on a further run, with no atom moved and the spins started along c. All the others leave it out.", "The hull is built from a list of measured and predicted phases of these elements, in the same method. Most of those were relaxed by a learned potential and then loosely by DFT, which in a few left the potential's cell as it was.", "In our tests the cohesive energies of 22 transition metals missed by 0.4 eV per atom on average, and a compound carries its elements' errors in proportion.", "The states at the Fermi level are averaged over about 0.1 eV.", "The formation energy is relative to fcc Pd (ferromagnetic in r²SCAN, unlike the real metal; the moments lower that metal by about 10 meV per Pd atom) and fcc Pt.", "The magnetic orders were compared without spin–orbit coupling, which is strong on Pt, and can change which is lowest."], "caution": "Some of these results are doubtful; see the notes after them.", "structure": {"origin_choice": 2, "cell": {"a": 3.933, "c": 7.817}, "sites": [["Pd", "4a", 0, 0.75, 0.125], ["Pt", "4b", 0, 0.25, 0.375]], "relaxed_in": "r²SCAN", "before_relaxation": {"source": "a calculated one from the Alexandria database", "space_group": "I4_1/amd", "origin_choice": 2, "cell": {"a": 3.973, "c": 7.849}, "sites": [["Pd", "4a", 0, 0.75, 0.125], ["Pt", "4b", 0, 0.25, 0.375]]}}, "values": {"formation_energy_eV_per_atom": -0.03, "energy_above_hull_meV_per_atom": 9, "cohesive_energy_eV_per_atom": 4.92, "band_gap_eV": 0.0, "states_at_fermi_level_per_eV_per_atom": 1.14, "unenhanced_sommerfeld_coefficient_mJ_per_K2_per_mol_of_atoms": 2.69, "density_g_per_cm3": 16.56, "volume_Å3_per_atom": 15.11, "magnetic_order": "ferromagnetic", "kind_of_order_is_decided_in_this_method": true, "net_moment_μB_per_formula_unit": 0.93, "formation_energy_with_spin_orbit_eV_per_atom": -0.034, "band_gap_with_spin_orbit_eV": 0.0, "states_at_fermi_level_with_spin_orbit_per_eV_per_atom": 1.48, "dimensions_of_bonding": 3, "is_polar": false, "nearest_neighbours_Å": {"Pd–Pt": 2.77}, "neighbours": {"Pd": "8 Pt (4 at 2.77 and 4 at 2.78 Å) and 4 Pd at 2.77 Å [cuboctahedron]", "Pt": "8 Pd (4 at 2.77 and 4 at 2.78 Å) and 4 Pt at 2.77 Å [cuboctahedron]"}, "lowest_mixture_of_other_formulas": [{"formula": "Pd5Pt3", "space_group": "R-3m", "share_of_atoms": 0.5, "formation_energy_eV_per_atom": -0.035, "structure_is_from": "Alexandria"}, {"formula": "Pd3Pt5", "space_group": "R-3m", "share_of_atoms": 0.5, "formation_energy_eV_per_atom": -0.036, "structure_is_from": "Alexandria"}], "energy_above_that_mixture_meV_per_atom": 5}, "notes_on_the_results": {"notes": ["The crystal lies 9 meV per atom above another structure of this formula, one from the Materials Project in space group R-3m. That structure has a formation energy of −0.040 eV per atom and 15.1 Å³ per atom, and is listed with 2 atoms in its primitive cell. On its own mesh of k-points, that structure's gap is zero in r²SCAN.", "DFT often gives a metal weak moments that the real one lacks, so this one's may not be real.", "Spin–orbit coupling's change in the states at the Fermi level is so large that it may come from a sharp peak in the density of states, and is then unreliable.", "Spin–orbit coupling takes its largest spin moment from 0.53 to 0.30 μB."]}, "run_times": {"relaxation_and_ground_state": ["The learned potential PET-MAD, first guess at the structure, which DFT may not use (4 atoms): 10 s on 4 vCPUs (Intel Xeon).", "r²SCAN single point, 15 runs: from 5 s (4 atoms, 128 k-points, spin-polarised) to 18 s (8 atoms, 300 k-points, spin-polarised, light settings) on 4 vCPUs (AMD EPYC), summing to 2.9 min.", "r²SCAN single point (16 atoms, 216 k-points, spin-polarised, light settings): 23 s on 16 vCPUs (AMD EPYC).", "r²SCAN relaxation, 2 runs (4 atoms, 600 k-points, 5 steps): 7 s and 15 s (spin-polarised) on 4 vCPUs (AMD EPYC).", "r²SCAN relaxation, 2 runs (4 atoms, 3,456 k-points, 5 steps): 9 s and 15 s (spin-polarised) on 16 vCPUs (AMD EPYC).", "r²SCAN single point, 2 runs (4 atoms, 600 k-points, spin-polarised, light settings): 25 to 28 s each on 4 vCPUs (AMD EPYC).", "r²SCAN single point with band energies (4 atoms, 3,456 k-points, bands at 301 k-points, spin-polarised): 12 s on 16 vCPUs (AMD EPYC).", "r²SCAN single point with density of states (4 atoms, 15×15×15 k-mesh, spin-polarised): 13 s on 16 vCPUs (AMD EPYC).", "r²SCAN+SOC single point with density of states (4 atoms, 15×15×15 k-mesh): 32 s on 16 vCPUs (AMD EPYC).", "Together these used 45 vCPU-minutes."]}}